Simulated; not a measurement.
{"property": "migration barrier of a dopant or an impurity", "host": "YOF", "host_structure": "rhombohedral", "guest": "Si", "defect": "interstitial Si", "charge": 0, "unpaired_electrons": 0, "choice_of_charge": "A rough first look in r²SCAN tried the charges +4, +2 and 0. This one was taken as the lowest of those over part of the gap. It needn't be the stable one at a given Fermi level.", "definition": "The highest point of the lowest path that was found on which the guest can travel without end in at least one direction, counted from the defect's lowest form (a form is a relaxed local minimum), at a fixed charge and spin. As for diffusion in equilibrium, the path needn't pass through that form, though a guest that starts there has to get out of it first. The guest may take a host atom's site while that atom stays beside it (within 3.3 Å for the lowest form, unless the path has a lower one, and about 4.7 Å on the way, or 0.3 Å more in the larger cell). It leaves out the energy to form the defect, and any trapping at others.", "method": "Plane-wave PAW DFT in our DFT code, on the host's r²SCAN lattice, with the supercell fixed and all atoms free. Forms were relaxed from many starts and joined by climbing-image elastic bands, in r²SCAN at 420 eV, in 96 sites with one mean-value k-point. The search then went on from its low forms and hops in 288 sites with the Γ point. In all it took 146 relaxations and 141 bands in r²SCAN. r²SCAN's barrier is from single points on the deciding structures, at 520 eV with one mean-value k-point. HSE06's adds to each of those the change from r²SCAN to HSE06 in the 96-site cell, where both relaxed the forms and the bands. HSE06 had no search of its own. The barrier has no spin polarisation. Single points at 420 eV, with the searches' k-points, then tested the lowest form and the highest saddle against r²SCAN's triplet and, if that lay under 2.5 eV above, against a start with opposite spins. Warnings about magnetism can come from those. There is no zero-point, thermal, spin–orbit or added dispersion term.", "known_errors": "Against measured barriers of interstitials, r²SCAN missed 13 in covalent semiconductors, mostly silicon, by 0.11 eV on average (at worst 0.75 too low); 5 of H, Li and He in TiO₂, SnO₂ and In₂O₃ by 0.42 eV on average (at worst 1.15 too low); and 10 loosely measured ones, most in nitrides, by 0.43 eV on average (at worst 1.15 too low). HSE06 did about as well. None was of a halogen or in HfO₂, ZrO₂ or Al₂O₃, and a measured barrier can include trapping or be along a harder direction. The search can miss a lower form or path. A second one, with other random starts and twice the effort, moved 3 of 97 barriers by over 0.1 eV. VASP, on the same structures, came within 0.02 eV of 18 r²SCAN barriers of closed-shell defects in hosts with a gap, on average, and 0.11 at worst.", "doubts": ["Some of these results are doubtful; see the notes after them."], "migration_barrier_eV": {"r2SCAN": 1.1, "HSE06": 0.98}, "r2SCAN_barrier_is_for_travel": "within the (0 0 1) plane", "directions": {"about": "These are r²SCAN's as relaxed, and those by extent count from form A. Directions and planes are in the conventional cell, and stand for their equivalents, which together may span more dimensions than one path does. All but the lowest had a lighter search, and so are upper bounds.", "r2SCAN_barriers_by_extent_of_travel_eV": {"within the (0 0 1) plane": 1.1, "in all three dimensions": 1.4}}, "path": {"about": "Structures and energies here are r²SCAN's as relaxed, before the final single points, and energies count from form A. A letter stands for all of a form's copies by symmetry, and a hop may be taken either way. Up to five of the lowest forms are listed, with those on the path. Other atoms than those named may lie well off their sites.", "forms": {"A": {"r2SCAN_energy_eV": 0.0, "is": "Si between the sites. Nearest to the guest are 2 O at 1.76 Å."}, "B": {"r2SCAN_energy_eV": 0.17, "is": "Si between the sites. Nearest to the guest are 2 O at 1.76 to 1.77 Å."}, "C": {"r2SCAN_energy_eV": 0.19, "is": "Si between the sites. Nearest to the guest are 2 O at 1.76 to 1.77 Å."}, "D": {"r2SCAN_energy_eV": 0.66, "is": "Si between the sites. Nearest to the guest are 1 O at 1.74 Å and 2 F at 2.15 to 2.17 Å."}, "E": {"r2SCAN_energy_eV": 0.69, "is": "Si between the sites. Nearest to the guest are 1 O at 1.75 Å and 1 F at 1.95 Å."}}, "hops": [{"hop": 1, "between": ["A", "B"], "largest_moves": "Si by 2.1 Å", "r2SCAN_energies_along_it_eV": [0.0, 0.17, 0.19, 0.21, 0.64, 1.04, 1.1, 0.83, 0.39, 0.21, 0.17], "is_the_highest": true}, {"hop": 2, "between": ["B", "B"], "largest_moves": "Si by 2.1 Å and Y by 1.1 Å", "r2SCAN_energies_along_it_eV": [0.17, 0.22, 0.22, 0.22, 1.1, 0.64, 0.17]}], "a_sequence_of_hops_that_repeats": [1, 2, 1], "at_the_highest_saddle": "Nearest to the guest are 2 O at 1.68 to 1.79 Å."}, "r2SCAN_as_relaxed_by_sites_in_the_supercell_eV": {"96": 1.31, "288": 1.1, "96, for the larger cell's form and saddle": 1.35}, "structures": {"about": "The cells are the host's r²SCAN ones. The atoms are those within 4.5 Å of the guest, in Å from it, as r²SCAN relaxed them. The saddle needn't lie beside the lowest form.", "space_group": "R-3m (166)", "conventional_cell_ang": [[3.796, 0.0, 0.0], [-1.898, 3.288, 0.0], [0.0, 0.0, 18.905]], "supercell_ang": [[15.185, 0.0, 0.0], [7.593, 13.151, 0.0], [0.0, 0.0, 18.905]], "lowest_form": ["Si 0.00 0.00 0.00", "O 0.34 -1.56 -0.75", "O -1.52 -0.48 0.76", "Y 0.52 -1.77 1.72", "Y -1.80 -0.43 -1.71", "O -1.82 1.82 -0.90", "O 2.48 -0.66 0.90", "F 0.23 0.57 -2.72", "F 0.38 0.48 2.73", "Y 2.42 -0.56 -1.43", "Y -1.69 1.81 1.44", "O 2.27 1.62 -0.90", "O 0.26 2.78 0.90", "Y 2.14 1.52 1.40", "Y 0.25 2.61 -1.40", "F -1.55 -2.67 -2.47", "F -1.54 -2.68 2.47", "O -3.52 -1.62 -0.89", "O 0.36 -3.86 0.89", "Y 0.33 -3.79 -1.37", "Y -3.45 -1.61 1.38", "F 2.20 -2.69 -2.42", "F -3.43 0.56 2.42", "F -1.67 -0.53 -3.97", "F 0.37 -1.71 3.97", "F -3.60 0.62 -2.56", "F 2.34 -2.80 2.56", "F 2.27 -0.54 -3.83", "F -1.60 1.70 3.83"], "highest_saddle": ["Si 0.00 0.00 0.00", "O -1.41 -0.81 0.43", "O 1.02 0.59 1.35", "Y 1.86 1.08 -1.17", "Y -0.68 -0.39 2.55", "Y -0.48 -2.60 -0.64", "Y -2.49 0.89 -0.64", "F 1.95 -1.18 -2.06", "F -0.04 2.28 -2.06", "O -0.41 -2.61 1.83", "O -2.46 0.95 1.83", "F -2.38 -1.37 -1.82", "O 1.63 3.03 -0.13", "O 3.44 -0.10 -0.13", "F 1.45 -1.24 3.27", "F -0.35 1.88 3.27", "F 1.60 0.92 -3.36", "O -2.34 3.05 -0.16", "O 1.48 -3.55 -0.16", "F -2.24 0.94 -3.03", "F -0.31 -2.41 -3.03", "Y 1.43 3.03 2.08", "Y 3.34 -0.28 2.08", "Y 3.35 -2.40 -0.73", "Y -0.40 4.10 -0.73", "O -2.37 -3.61 -0.09", "O -4.31 -0.25 -0.09", "F -2.47 -1.43 3.33", "O -0.41 4.11 1.54", "O 3.35 -2.41 1.54", "Y 1.49 -3.56 2.16", "Y -2.34 3.07 2.16"]}, "notes_on_the_results": {"doubts": ["In r²SCAN a form with the displaced host atom further from the guest, or the host further rearranged, lies up to 0.4 eV below the lowest compact form. It isn't the zero here, so the barrier may be too low by that much, or the defect may break up before it travels.", "In r²SCAN the search met a form with two or more host atoms on other elements' sites, 1.7 eV under the path's top. It doesn't follow such forms, and a path through them could be lower."]}, "warnings_in_any_run_including_those_set_aside": {"cutoff_below_recommended": "The cutoff of 420 eV is below the recommended 500 eV.", "changed_orbitals": "An atom's p, d or f electrons moved to other orbitals or atoms between two SCF runs.", "neb_electronic_states": "The barrier may be based on energies from two different electronic states.", "neb_end_point": "The last end point is at least 0.222 eV higher than another geometry on the same side of the energy maximum, so the barrier from this end point is underestimated.", "lost_moment": "An atom or the cell lost its initial magnetic moment."}, "run_times": ["a first look at one charge, with several r²SCAN relaxations side by side, in our DFT code (97 atoms): 1,057 s on 16 vCPUs (Intel Xeon).", "a stretch of the search, which is many r²SCAN relaxations and elastic bands, in our DFT code, 8 runs (97 to 289 atoms): 826 to 6,724 s each on 16 vCPUs (AMD EPYC).", "r²SCAN single point, in our DFT code, 2 runs (97 atoms): 17 to 26 s each on 16 vCPUs (AMD EPYC).", "r²SCAN single point, at the higher cutoff and on the finer mesh, in our DFT code, 4 runs (289 atoms): 118 to 143 s each on 16 vCPUs (AMD EPYC).", "relaxations in r²SCAN and then in HSE06, in our DFT code, 3 runs (97 atoms): 112 to 125 s each on 16 vCPUs (AMD EPYC).", "elastic bands in r²SCAN and then in HSE06, with their ends' relaxations, in our DFT code (97 atoms): 974 s on 16 vCPUs (AMD EPYC).", "HSE06 single point, in our DFT code (97 atoms): 74 s on 16 vCPUs (AMD EPYC).", "r²SCAN single points that test a closed shell against spin-polarised states, in our DFT code (289 atoms): 466 s on 16 vCPUs (AMD EPYC).", "r²SCAN and HSE06 single points that test a closed shell against spin-polarised states, in our DFT code, 2 runs (97 atoms): 497 to 545 s each on 16 vCPUs (AMD EPYC)."]}